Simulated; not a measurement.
{"formula": "Y2ZrInN", "space_group": "P4/mmm", "property": "Bader charges", "method": {"name": "r²SCAN, with Bader's analysis of the density", "program": "our DFT code", "known_error": "In our tests on over 100 crystals, our DFT code's and VASP's mean charges of an element differed by 0.01 e in the median, and by about 0.3 e at most, in perchlorates, where our DFT code's match a calculation with all the electrons."}, "notes": ["A Bader charge is not an oxidation state: in a salt it's usually smaller, and in an alloy it also counts how the atoms share the space.", "Our own script averages the atoms' charges, and gives any maximum of the density on a bond between two like atoms of a non-metal or metalloid to those atoms.", "Electrons between the atoms, as in an electride, count as an atom's unless the density has a maximum there.", "The remaining notes are on the crystal's structure and ground state.", "r²SCAN can give a metal moments that are too large, or that the real one lacks, and can choose the wrong order."], "structure": {"cell": {"a": 4.839, "c": 4.474}, "sites": [["Y", "2e", 0, 0.5, 0.5], ["Zr", "1a", 0, 0, 0], ["In", "1c", 0.5, 0.5, 0], ["N", "1b", 0, 0, 0.5]], "relaxed_in": "r²SCAN", "starting_structure": "a calculated one from the Alexandria database"}, "values": {"mean_charges_e": {"Y": 1.5, "Zr": 1.04, "In": -1.98, "N": -2.07}, "mean_basin_volumes_Å3": {"Y": 16.4, "Zr": 19.8, "In": 37.4, "N": 14.7}}, "ground_state": {"method": "r²SCAN", "program": "our DFT code", "energy_above_hull_meV_per_atom": 65, "magnetic_order": "antiferromagnetic"}, "run_times": {"this_property": ["Our DFT code, r²SCAN single point with Bader charges (10 atoms, 400 k-points, spin-polarised): 54 s on 4 vCPUs (AMD EPYC)."]}}